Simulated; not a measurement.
{"film": "amorphous InGaZnO₄", "guest": "Ta", "charge": "+5", "method": "Plane-wave PAW DFT in our DFT code, at Γ, in fixed periodic cells with one added atom of the guest. Many starts were proposed by a learned potential, and r²SCAN found every structure here, with a cutoff of 330 eV, coarse grids and a held total spin. Energies are single points at those structures, with a free spin and the program's search for lower electronic states, in r²SCAN, r²SCAN+rVV10 and PBEsol at 570 eV, and in HSE06 and DD-PBE0 at 510 eV. (The cutoffs are smooth, and the program's warnings quote their upper ends, 10% higher.) Another method may prefer another site, spin or path than r²SCAN's. DD-PBE0 is PBE0 with 1/ε∞ of exact exchange, here 0.25. A full shell with a wide gap was tested for a magnetic state only in r²SCAN. There is no spin–orbit coupling, and no thermal or zero-point term. A cell's highest filled and lowest empty Kohn–Sham levels are given where they lie at the guest, shifted for its images, which can put them outside the gap.", "cells": "The film is modelled by 6 periodic cells, with no surface, which were chosen from 8 for a low energy and a wide gap. First the learned potential PET-MAD-S 1.6 quenched them from the melt at a median rate of about 60 K/ps, with springs to keep hot anions from pairing. r²SCAN, in an earlier build of our DFT code, then aged each by keeping whichever of over 100 local disturbances lowered it, and r²SCAN+rVV10 relaxed it to zero stress. This record uses 3 of them.", "check_against_measurements": "This film and charge haven't been checked. In the method's main check, which it missed, singly charged ions' barriers in SiO₂ and As₂Se₃ were about a quarter too low. Six looser comparisons were from 56% too low to 31% too high, and four disputed or doubtful measurements were missed by factors of 2 to 9.", "known_errors": "Cells' barriers scatter by a median 21% of their mean. A missed chain leaves a barrier too high, and a missed site too low. Searched twice as hard from another seed, 11 barriers under 2.8 eV moved by a mean of 7% (37% at worst). Higher ones are usually too high: 11 moved by a mean of 12% (39% at worst), mostly downwards. The RPA, at r²SCAN's structures, differed from 113 full shells' barriers by a mean of 4%, and VASP's r²SCAN from 14 barriers by 1%. In cells four times as large, 9 barriers at charge +1 moved by a mean of 1.4%, and 3 other saddles weren't found again. Real films have rarer and deeper traps, and other defects, than a few small cells do.", "film_alone": {"atoms_in_a_cell": {"Ga": 15, "In": 15, "O": 60, "Zn": 15}, "density_g_per_cm3": 6.12, "r²SCAN_permittivity_at_Γ_as_a_median_of_three_cells": {"static": 12.6, "optical": 3.97}, "gap_at_Γ_eV": {"r²SCAN": 1.51, "r²SCAN+rVV10": 1.47, "PBEsol": 0.96, "HSE06": 2.66, "DD-PBE0": 3.38}}, "definitions": "A cell's barrier is the highest top on the lowest chain of hops found that takes the guest from its lowest site to a site at least 10 Å away, and counts from the lowest site. The search, in r²SCAN, pulled the guest from the low sites in many directions, ran elastic bands between some of them, converged the saddles that mattered, and relaxed to both sides of each. The other methods were run only at the first site and r²SCAN's one or two highest tops, so they can miss their own highest. It's that atom's own barrier, with no field and no other defect. The charge is the whole cell's, and the barrier has no correction for its images. The film's strain energy is that of its atoms as they stand, with the guest taken away, over the untouched film. Its lasting change compares the last site with the first, each emptied and relaxed. Two of the film's atoms count as bonded up to 0.33 Å over their covalent radii's sum, unless both are Si, Ge, B or P and they share two or more N, O or C neighbours. A bond is listed as broken or made only if their distance also changes by over 0.5 Å, and a metal's contacts with metals, Si or Ge aren't listed.", "this_charge's_mean_energy_over_the_stablest_at_mid-gap_eV": {"r²SCAN": 0.0, "HSE06": 0.0}, "methods_spread_percent_of_r²SCAN's": 6, "methods_agree_on_the_cells'_order": true, "rates": {"about": "log₁₀ of the rate a second of such a move, from each method's mean barrier, with an assumed prefactor of 10¹³ a second, no field, and the film and the charge unchanged. An error of 0.2 eV is 1.5 powers of ten at 400 °C.", "100 °C": {"r²SCAN": -67.8, "r²SCAN+rVV10": -67.9, "PBEsol": -62.9, "HSE06": -67.5, "DD-PBE0": -67.8, "r²SCAN's_slowest_and_fastest_cells": [-73.8, -57.1]}, "400 °C": {"r²SCAN": -31.8, "r²SCAN+rVV10": -31.8, "PBEsol": -29.1, "HSE06": -31.6, "DD-PBE0": -31.8, "r²SCAN's_slowest_and_fastest_cells": [-35.1, -25.9]}}, "by_cell": {"cell 2": {"search": "255 pulls and 16 bands met 254 sites and 11 converged saddles, in 17,820 force calls, of which the last 4,352 gained little or nothing.", "barrier_eV": {"r²SCAN": 5.19, "r²SCAN+rVV10": 5.16, "PBEsol": 4.8, "HSE06": 5.38, "DD-PBE0": 5.4}, "r²SCAN": {"lowest_site": {"film's_bonds_changed": {"broken": {"Ga–O": 8, "In–O": 5, "Zn–O": 8}, "made": {"Ga–O": 4, "In–O": 5, "Zn–O": 8}}, "neighbours_Å": "O 1.90, O 1.97, O 1.99, O 2.05, O 2.05, O 2.12", "guest's_Bader_charge_e": 3.04, "cell's_moment_μB": 0, "film's_strain_energy_eV": 10.42}, "highest_top": {"distance_from_the_lowest_site_Å": 3.4, "film's_bonds_changed_since_then": {"broken": {"Ga–O": 2, "In–O": 2, "Zn–O": 5}, "made": {"Ga–O": 2, "In–O": 2, "Zn–O": 3}}, "neighbours_Å": "O 1.89, O 1.95, O 1.95, O 1.96, O 2.00, O 2.76", "guest's_Bader_charge_e": 2.96, "cell's_moment_μB": 0, "highest_filled_level": {"over_the_film's_valence_edge_eV": -1.06, "share_on_the_guest": 0.0}, "film's_strain_energy_eV": 13.06}, "hops": [{"top_eV": 2.08, "neighbours_at_the_top_Å": "O 1.90, O 1.99, O 2.00, O 2.04, O 2.13, O 2.15, O 2.69", "next_site_eV": 0.17, "neighbours_there_Å": "O 1.88, O 1.94, O 2.02, O 2.04, O 2.09, O 2.12", "guest_moves_Å": 0.1, "film's_largest_move_Å": 0.7}, {"top_eV": 3.42, "top_is": "the highest point of a pull or a band, as no saddle converged", "neighbours_at_the_top_Å": "O 1.85, O 1.89, O 1.94, O 1.94, O 2.16, O 2.89", "next_site_eV": 2.37, "neighbours_there_Å": "O 1.88, O 1.94, O 2.02, O 2.06, O 2.07, O 2.10", "guest_moves_Å": 1.6, "film's_largest_move_Å": 0.9}, {"top_eV": 5.19, "top_is": "the highest point of a pull or a band, as no saddle converged", "neighbours_at_the_top_Å": "O 1.89, O 1.95, O 1.95, O 1.96, O 2.00, O 2.76", "next_site_eV": 1.37, "neighbours_there_Å": "O 1.92, O 1.98, O 2.02, O 2.10, O 2.10, O 2.12, O 2.87", "guest_moves_Å": 2.5, "film's_largest_move_Å": 2.8, "lesser_sites_passed": 3}, {"top_eV": 2.26, "neighbours_at_the_top_Å": "O 1.86, O 1.91, O 1.99, O 2.03, O 2.24, O 2.45, O 2.53", "next_site_eV": 1.35, "neighbours_there_Å": "O 1.85, O 2.03, O 2.06, O 2.08, O 2.12, O 2.13, O 2.57", "guest_moves_Å": 2.1, "film's_largest_move_Å": 2.0, "lesser_sites_passed": 1}, {"top_eV": 4.11, "top_is": "the highest point of a pull or a band, as no saddle converged", "neighbours_at_the_top_Å": "O 1.90, O 1.91, O 1.94, O 1.96, O 1.98", "next_site_eV": 0.69, "neighbours_there_Å": "O 1.86, O 1.95, O 1.97, O 1.98, O 2.11, O 2.20", "guest_moves_Å": 3.3, "film's_largest_move_Å": 3.4, "lesser_sites_passed": 6}, {"top_eV": 4.11, "neighbours_at_the_top_Å": "O 1.84, O 1.87, O 1.94, O 2.11, O 2.16, O 2.44, O 2.88", "next_site_eV": 1.91, "neighbours_there_Å": "O 1.84, O 1.86, O 1.88, O 2.11, O 2.17, O 2.50", "guest_moves_Å": 2.9, "film's_largest_move_Å": 3.5, "lesser_sites_passed": 1}], "film's_bonds_changed_at_the_end": {"broken": {"Ga–O": 9, "In–O": 7, "Zn–O": 14}, "made": {"Ga–O": 13, "In–O": 10, "Zn–O": 15}}, "lasting_change_in_the_film_eV": 0.84}}}, "doubts": ["Some of these results are doubtful; see the notes after them."], "notes_on_the_results": {"doubts": ["The highest top in cell 1 is the highest point of a pull or a band, as no saddle converged, so it's rough, and more often too high than too low.", "The search in cell 1 was still finding lower chains or sites near its end.", "The highest top in cell 2 is the highest point of a pull or a band, as no saddle converged, so it's rough, and more often too high than too low.", "The highest top in cell 3 is the highest point of a pull or a band, as no saddle converged, so it's rough, and more often too high than too low.", "The search in cell 3 was still finding lower chains or sites near its end."]}, "run_times": ["further relaxations at one charge, in r²SCAN at the searches' cutoff, in our DFT code, 3 runs (106 atoms): 111 to 127 s each on one H100.", "a stretch of the search for hops, in r²SCAN at the searches' cutoff, in our DFT code, 8 runs (106 atoms): 423 to 1,715 s each on one H100.", "searches for saddles and their ends with a learned potential, and not DFT, 6 runs (106 atoms): 557 to 819 s each on one shared H100.", "saddles from proposed paths, in r²SCAN at the searches' cutoff, in our DFT code, 2 runs (106 atoms): 174 to 183 s each on one H100.", "single points in r²SCAN, with the search for lower states, in our DFT code, 12 runs (105 to 106 atoms): 116 to 838 s each on 8 vCPUs (AMD EPYC 9755, Intel Xeon Platinum 8259CL, Intel Xeon Platinum 8488C).", "single points in r²SCAN, then r²SCAN+rVV10, then PBEsol, with the search for lower states, in our DFT code, 6 runs (106 atoms): 102 to 227 s each on 8 vCPUs (AMD EPYC 9755, Intel Xeon 6975P-C).", "single points in HSE06, then DD-PBE0, with the search for lower states, in our DFT code, 6 runs (106 atoms): 16 to 52 s each on one H100.", "relaxations of the film with the guest taken out, in r²SCAN at the searches' cutoff, in our DFT code, 3 runs (105 atoms): 578 to 666 s each on 4 vCPUs (AMD EPYC 9755, Intel Xeon).", "bands that could complete a lower chain, in r²SCAN at the searches' cutoff, in our DFT code, 3 runs (106 atoms): 40 to 71 s each on one H100."]}